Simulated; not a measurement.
{"formula": "TlNpO4", "space_group": "C2/c", "property": "electric field gradients and quadrupole couplings", "method": {"name": "r²SCAN", "program": "dft", "known_error": "In our tests on 74 crystals, 83 quadrupole couplings of various elements lay typically 10% from the measured ones, and within 25% four times in five, though small ones can be far off."}, "notes": ["The gradients are for atoms at rest. Vzz is the tensor's principal value of largest size. A coupling is the size of eQVzz/h, for the isotope's tabulated quadrupole moment Q (Stone, IAEA, INDC(NDS)-0833, 2021). A site's number counts its element's sites in the structure's order. The gradients are calculated with harder PAW data than usual, which can change the gradients at elements other than Np by about a tenth.", "Spin–orbit coupling is left out, which can move the gradients at and beside Tl and Np. In our tests it moved some heavy elements' by next to nothing, and Bi's in Bi₂Se₃ by over half.", "The remaining notes are on the crystal's structure and ground state.", "Where empty 5f levels set the gap, that in r²SCAN can be far narrower than a hybrid functional's, and we haven't tested it against measurement.", "With spin–orbit coupling a gap in r²SCAN is usually too narrow, so it needn't be nearer the real one than the gap without."], "caution": "Some of these results are doubtful; see the notes after them.", "values": {"sites": {"Tl": {"Vzz_1e21_V_per_m2": -6.32, "asymmetry": 0.97}, "Np": {"Vzz_1e21_V_per_m2": 73.6, "asymmetry": 0.47, "Vzz_axis": "towards a neighbouring O"}, "O1": {"Vzz_1e21_V_per_m2": 3.61, "asymmetry": 0.37, "isotope": "17O", "quadrupole_coupling_size_MHz": 2.23, "highest_NQR_line_MHz": 0.653}, "O2": {"Vzz_1e21_V_per_m2": 4.11, "asymmetry": 0.67, "isotope": "17O", "quadrupole_coupling_size_MHz": 2.54, "highest_NQR_line_MHz": 0.711}}}, "structure": {"cell": {"a": 13.002, "b": 5.433, "c": 6.027, "beta": 106.32}, "sites": [["Tl", "4e", 0, 0.2175, 0.25], ["Np", "4c", 0.25, 0.25, 0], ["O", "8f", 0.115, 0.3839, 0.9314], ["O", "8f", 0.2013, -0.0152, 0.1647]], "relaxed_in": "r²SCAN", "starting_structure": "a calculated one from the Alexandria database"}, "ground_state": {"method": "r²SCAN", "program": "dft", "energy_above_hull_meV_per_atom": 40, "magnetic_order": "none"}, "notes_on_the_results": {"notes": ["Where the asymmetry is near 1, Vzz's sign and axis say little."]}, "run_times": {"this_property": ["r²SCAN single point with electric field gradients (12 atoms, 243 k-points, 800 eV cutoff): 44 s on 16 vCPUs (Intel Xeon)."]}}